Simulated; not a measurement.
{"formula": "AgZnGa4", "space_group": "P2/c", "property": "relaxed structure and formation energy", "method": {"name": "r²SCAN", "program": "dft", "known_error": "On alloys and other crystals with few anions or none in our tests, it missed measured formation enthalpies by 0.05 eV per atom and volumes by 1.5% on average. Its competing phases and elements may have used any of our builds. Put on one zero, their energies agreed within 0.13 meV per atom in nine of ten, but about one magnetic run in fifty ended in another state."}, "notes": ["The hull is built from a list of measured and predicted phases of these elements, in the same method. Most of those were relaxed by a learned potential and then loosely by DFT, which in a few left the potential's cell as it was.", "In our tests the cohesive energies of 22 transition metals missed by 0.4 eV per atom on average, and a compound carries its elements' errors in proportion.", "The states at the Fermi level are averaged over about 0.1 eV.", "A label such as Ga1 counts that element's sites, in the structure's order.", "The formation energy is relative to fcc Ag, hcp Zn and α-Ga.", "Our list of phases has no other structure of this formula, so none was compared."], "caution": "Some of these results are doubtful; see the notes after them.", "values": {"formation_energy_eV_per_atom": 0.097, "energy_above_hull_meV_per_atom": 114, "cohesive_energy_eV_per_atom": 2.52, "band_gap_eV": 0.0, "states_at_fermi_level_per_eV_per_atom": 0.32, "unenhanced_sommerfeld_coefficient_mJ_per_K2_per_mol_of_atoms": 0.75, "density_g_per_cm3": 7.22, "volume_Å3_per_atom": 17.33, "magnetic_order": "none", "dimensions_of_bonding": 3, "is_polar": false, "nearest_neighbours_Å": {"Zn–Ga": 2.65, "Ga–Ga": 2.67, "Ag–Ga": 2.75}, "neighbours": {"Ag": "8 Ga (2 at 2.75, 4 at 2.76 and 2 at 3.25 Å) and 2 Ag at 2.84 Å", "Zn": "8 Ga (6 at 2.65 to 2.75 and 2 at 3.11 Å) and 2 Zn at 2.82 Å", "Ga1": "5 Ga at 2.67 to 3.01 Å, 3 Ag (1 at 2.75 and 2 at 2.76 Å) and 1 Zn at 3.11 Å", "Ga2": "3 Zn (1 at 2.65, 1 at 2.69 and 1 at 2.75 Å), 6 Ga at 2.67 to 3.11 Å and 1 Ag at 3.25 Å"}, "lowest_mixture_of_other_formulas": [{"formula": "Ga", "share_of_atoms": 0.659}, {"formula": "Ag6Zn7", "space_group": "R-3m", "share_of_atoms": 0.295, "formation_energy_eV_per_atom": -0.052, "structure_is_from": "Alexandria"}, {"formula": "Ag4ZnGa", "space_group": "Pnma", "share_of_atoms": 0.045, "formation_energy_eV_per_atom": -0.036, "structure_is_from": "Alexandria"}], "energy_above_that_mixture_meV_per_atom": 114}, "structure": {"cell": {"a": 9.408, "b": 4.343, "c": 5.241, "beta": 103.82}, "sites": [["Ag", "2e", 0, 0.1246, 0.25], ["Zn", "2f", 0.5, 0.3808, 0.25], ["Ga", "4g", 0.1724, 0.3757, 0.948], ["Ga", "4g", 0.3413, 0.1256, 0.5741]], "relaxed_in": "r²SCAN", "before_relaxation": {"source": "a calculated one from the Alexandria database", "space_group": "P2/c", "cell": {"a": 8.144, "b": 5.075, "c": 5.327, "beta": 99.89}, "sites": [["Ag", "2e", 0, 0.1079, 0.25], ["Zn", "2f", 0.5, 0.4236, 0.25], ["Ga", "4g", 0.1708, 0.3985, 0.9238], ["Ga", "4g", 0.3359, 0.0982, 0.5748]]}}, "notes_on_the_results": {"notes": ["DFT reaches this structure both by itself and after a learned potential has taken the relaxation's first steps. No distortion of lower symmetry was looked for, except any that an order of spins or orbitals brings, so the crystal may be unstable against one.", "The crystal's relaxation moved far from the starting structure.", "No lower state came from starting with parallel spins."]}, "run_times": {"relaxation_and_ground_state": ["The learned potential PET-MAD, first guess at the structure, which DFT may not use (12 atoms): 15 s on 4 vCPUs (Intel Xeon).", "r²SCAN single point, 3 runs (12 atoms): from 11 s to 16 s (both of those: 48 k-points, spin-polarised) on 4 vCPUs (AMD EPYC), summing to 40 s.", "r²SCAN single point, 3 runs (12 atoms): from 9 s (150 k-points, spin-polarised, light settings) to 14 s (432 k-points) on 16 vCPUs, summing to 34 s.", "r²SCAN relaxation, 5 runs (12 atoms): from 12 s (196 k-points, 6 steps) to 36 s (432 k-points, 7 steps) on 16 vCPUs (AMD EPYC), summing to 95 s.", "r²SCAN single point with band energies (12 atoms, 224 k-points, bands at 316 k-points): 22 s on 16 vCPUs (AMD EPYC).", "Together these used 44 vCPU-minutes."]}}